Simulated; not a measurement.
{"formula": "BaAu2GeSe2S2", "space_group": "C2", "property": "Bader charges", "method": {"name": "r²SCAN+rVV10, with Bader's analysis of the density", "program": "our DFT code", "known_error": "In our tests on over 100 crystals, our DFT code's and VASP's mean charges of an element differed by 0.01 e in the median, and by about 0.3 e at most, in perchlorates, where our DFT code's match a calculation with all the electrons."}, "notes": ["A Bader charge is not an oxidation state: in a salt it's usually smaller, and in an alloy it also counts how the atoms share the space.", "Our own script averages the atoms' charges, and gives any maximum of the density on a bond between two like atoms of a non-metal or metalloid to those atoms.", "The values leave out spin–orbit coupling."], "caution": "The crystal's structure or ground state is in some doubt; see the notes after the results.", "structure": {"cell": {"a": 11.365, "b": 6.527, "c": 7.835, "beta": 134.06}, "sites": [["Ba", "2a", 0, 0, 0], ["Au", "4c", 0.1785, 0.01, 0.669], ["Ge", "2b", 0, 0.4956, 0.5], ["Se", "4c", 0.1701, 0.7068, 0.8442], ["S", "4c", 0.1604, 0.3089, 0.489]], "relaxed_in": "r²SCAN+rVV10", "starting_structure": "a calculated one from the Open Quantum Materials Database"}, "values": {"mean_charges_e": {"Ba": 1.54, "Au": 0.02, "Ge": 1.2, "Se": -0.62, "S": -0.77}, "mean_basin_volumes_Å3": {"Ba": 28.3, "Au": 26.6, "Ge": 14.0, "Se": 29.6, "S": 27.1}}, "ground_state": {"method": "r²SCAN+rVV10", "program": "our DFT code", "energy_above_hull_meV_per_atom": 31, "magnetic_order": "none"}, "notes_on_the_results": {"notes": ["The remaining notes are on the crystal's structure and ground state.", "At its size, the gap in r²SCAN+rVV10 is typically 20 to 40% too narrow, by our tests, and can be under half the real one."]}, "run_times": {"this_property": ["Our DFT code, r²SCAN+rVV10 single point with Bader charges (8 atoms, 192 k-points): 41 s on 4 vCPUs (AMD EPYC)."]}}